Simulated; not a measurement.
{"material": "amorphous Al₀.₉Hf₀.₁O₁.₅₅ on GaAs", "family": "amorphous insulators on silicon, germanium and other cubic channels", "design": {"channel": "GaAs", "host": "Al", "guest": "Hf", "share": 0.1, "nitrogen": 0}, "what": "one periodic stack of amorphous Al₀.₉Hf₀.₁O₁.₅₅ and GaAs(001), with two interfaces", "formula": "Al54Ga48Hf6As40O105", "method": "A stack is periodic, with two abrupt interfaces on GaAs(001), and has no native oxide, interlayer, hydrogen or fixed charge. Both of the channel's faces end in Ga. The insulator has just enough extra anions to take the electrons of the faces' cut bonds. The insulator was melted and quenched between the faces by the learned potential PET-MAD, with every mass set to 25 u, under restraints that keep the channel whole, its back bonds free of anions, the anions apart and the film unpolarised. Then r²SCAN relaxed it for up to about eight steps at one k-point, with the channel's inner planes held, and lined up the two sides by the potentials at their atoms. The insulator's edges are medians over 6 cells of the glass alone, which PET-MAD quenched and r²SCAN relaxed. They are from PBE0 with 1/ε∞ of exact exchange, in one snapshot of PET-MAD's zero-point and 300 K vibrations. The channel's edges are HSE06's at r²SCAN's lattice, with the valence edge raised as spin–orbit coupling raises r²SCAN's. The code is our DFT code, but for the channel's lattice and spin–orbit shift and the glass's ε∞, which are VASP's.", "check_against_measurements": {"summary": "This method failed its check, against internal photoemission from one group on 12 channels and photoemission from seven groups on silicon. Between channels, a change in the insulator's conduction edge over the channel's valence edge was 0.68 eV off (root mean square), where 0.5 was allowed and predicting no change gives 0.70. A change of insulator was 0.69 eV off for electrons, against 0.64, and 0.87 for holes, against 0.92. Without silica, both were about twice as far off as predicting no change. Against internal photoemission, the conduction edges of insulators other than silica lay 0.5 eV too low on silicon, on average, and 0.5 eV too high on germanium. Barriers for holes were 0.7 eV too high on average, and Al₂O₃'s and HfO₂'s on silicon 0.9 to 2.3 eV too high. Nine of the alloy channels weren't compared, SiGe among them. The channel's gap, which the barrier for electrons subtracts, is unchecked, as are the density, the permittivity and the bonds.", "properties": {}}, "caveats": ["The potential feels no long-range field, and it sets where the ions near the interface end up, and so the interface's dipole. Melting eight pairs again in r²SCAN moved their mean barriers by up to 0.7 eV, and the standard errors leave that out.", "A stack has a gap if r²SCAN gives it over 0.3 eV at its one k-point. The others are averaged in, and the mean is unsound if they are the majority.", "By our own rule, a cell is partly crystallised if its cations' strongest Bragg peak is over half a perfect crystal's. Glassy ones have 0.15 to 0.4 of it, and some lie between.", "The hybrid's gaps of these glasses can miss those of real films by about 2 eV either way. Silica's is 9.9 eV against a measured 8.9 (Afanas'ev and Stesmans, 2000)."], "against_photoemission": "This very pair wasn't compared. In the check's Al₂O₃ on GaAs, the insulator's conduction edge over the channel's valence edge is 0.12 eV below one group's measured value, and the barrier for holes is 1.19 eV above what follows from that group's gap of the insulator. This design may miss by another amount.", "this_stack": {"electron_barrier_ev": 2.088, "hole_barrier_ev": 3.787, "r2scan_gap_at_one_k_point_ev": 1.694}, "mean_of_all_stacks": {"electron_barrier_ev": 2.441, "hole_barrier_ev": 3.434, "percent_with_a_gap": 100.0}, "partly_crystallised": false, "strongest_bragg_peak_of_the_cations": 0.157, "mean_atom_of_the_channel_faces": {"bonds_to_insulator_anions": 2.188, "bonds_to_insulator_cations": 0.375, "bonds_along_the_face": 0.0, "share_with_under_four_bonds": 0.0}, "largest_force_left_ev_angstrom": 0.055, "quench_ps": 14.1, "structure_from_learned_potential": {"lattice_angstrom": [[11.336, 0.0, 0.0], [0.0, 11.336, 0.0], [0.0, 0.0, 30.882]], "sites_fractional": [["Ga", 0.031, 0.0243, 0.4651], ["Ga", 0.2378, 0.2531, 0.4564], ["Ga", 0.9761, 0.4938, 0.4533], ["Ga", 0.2768, 0.7655, 0.472], ["Ga", 0.481, 0.9757, 0.4506], ["Ga", 0.7781, 0.2862, 0.4548], ["Ga", 0.4722, 0.4511, 0.4667], ["Ga", 0.7888, 0.7619, 0.4622], ["As", 0.1167, 0.3749, 0.4104], ["As", 0.3682, 0.1239, 0.4116], ["As", 0.1364, 0.8748, 0.4199], ["As", 0.3751, 0.6166, 0.4235], ["As", 0.6161, 0.3699, 0.413], ["As", 0.8885, 0.1316, 0.4156], ["As", 0.6348, 0.8657, 0.4154], ["As", 0.8742, 0.6317, 0.4081], ["Ga", 0.0014, 0.248, 0.3651], ["Ga", 0.2478, 0.996, 0.3674], ["Ga", 0.0074, 0.7564, 0.368], ["Ga", 0.2496, 0.5035, 0.3697], ["Ga", 0.4976, 0.2452, 0.3661], ["Ga", 0.753, 0.0027, 0.3698], ["Ga", 0.5016, 0.7435, 0.3706], ["Ga", 0.745, 0.5007, 0.367], ["As", 0.125, 0.125, 0.3212], ["As", 0.375, 0.375, 0.3212], ["As", 0.125, 0.625, 0.3212], ["As", 0.375, 0.875, 0.3212], ["As", 0.625, 0.125, 0.3212], ["As", 0.875, 0.375, 0.3212], ["As", 0.625, 0.625, 0.3212], ["As", 0.875, 0.875, 0.3212], ["Ga", 0.0, 0.0, 0.2753], ["Ga", 0.25, 0.25, 0.2753], ["Ga", 0.0, 0.5, 0.2753], ["Ga", 0.25, 0.75, 0.2753], ["Ga", 0.5, 0.0, 0.2753], ["Ga", 0.75, 0.25, 0.2753], ["Ga", 0.5, 0.5, 0.2753], ["Ga", 0.75, 0.75, 0.2753], ["As", 0.125, 0.375, 0.2294], ["As", 0.375, 0.125, 0.2294], ["As", 0.125, 0.875, 0.2294], ["As", 0.375, 0.625, 0.2294], ["As", 0.625, 0.375, 0.2294], ["As", 0.875, 0.125, 0.2294], ["As", 0.625, 0.875, 0.2294], ["As", 0.875, 0.625, 0.2294], ["Ga", 0.0, 0.25, 0.1835], ["Ga", 0.25, 0.0, 0.1835], ["Ga", 0.0, 0.75, 0.1835], ["Ga", 0.25, 0.5, 0.1835], ["Ga", 0.5, 0.25, 0.1835], ["Ga", 0.75, 0.0, 0.1835], ["Ga", 0.5, 0.75, 0.1835], ["Ga", 0.75, 0.5, 0.1835], ["As", 0.125, 0.125, 0.1377], ["As", 0.375, 0.375, 0.1377], ["As", 0.125, 0.625, 0.1377], ["As", 0.375, 0.875, 0.1377], ["As", 0.625, 0.125, 0.1377], ["As", 0.875, 0.375, 0.1377], ["As", 0.625, 0.625, 0.1377], ["As", 0.875, 0.875, 0.1377], ["Ga", 0.9957, 0.0016, 0.0892], ["Ga", 0.2552, 0.2464, 0.0901], ["Ga", 0.0033, 0.501, 0.0939], ["Ga", 0.2537, 0.7516, 0.0886], ["Ga", 0.4981, 0.9954, 0.0914], ["Ga", 0.7492, 0.2499, 0.0926], ["Ga", 0.4965, 0.5041, 0.0928], ["Ga", 0.747, 0.7586, 0.0927], ["As", 0.1331, 0.3841, 0.0456], ["As", 0.3808, 0.1246, 0.0402], ["As", 0.1166, 0.8725, 0.0397], ["As", 0.4001, 0.6387, 0.0424], ["As", 0.6329, 0.3884, 0.0494], ["As", 0.8645, 0.1265, 0.0428], ["As", 0.6449, 0.8995, 0.0485], ["As", 0.8901, 0.6356, 0.0503], ["Ga", 0.9643, 0.2935, 0.0111], ["Ga", 0.2411, 0.9992, 0.9963], ["Ga", 0.0196, 0.7151, 0.9924], ["Ga", 0.2565, 0.5229, 0.0043], ["Ga", 0.5422, 0.2429, 0.0037], ["Ga", 0.7692, 0.0383, 0.9741], ["Ga", 0.5765, 0.7535, 0.9988], ["Ga", 0.7613, 0.5219, 0.0062], ["O", 0.724, 0.3666, 0.555], ["O", 0.4782, 0.4396, 0.7896], ["O", 0.6815, 0.9839, 0.6453], ["O", 0.2952, 0.1993, 0.7257], ["O", 0.0205, 0.8522, 0.8575], ["O", 0.3538, 0.3325, 0.4899], ["O", 0.7472, 0.3116, 0.8994], ["O", 0.5205, 0.2487, 0.5432], ["O", 0.0992, 0.5591, 0.676], ["O", 0.6983, 0.6474, 0.9731], ["O", 0.3268, 0.8954, 0.577], ["Al", 0.8892, 0.363, 0.7564], ["Al", 0.1995, 0.2738, 0.7738], ["Hf", 0.4277, 0.509, 0.6318], ["O", 0.0422, 0.9977, 0.527], ["O", 0.3074, 0.4895, 0.9442], ["Al", 0.7479, 0.5148, 0.5197], ["Al", 0.7491, 0.4446, 0.6077], ["Hf", 0.0611, 0.0086, 0.8251], ["Al", 0.8026, 0.0491, 0.6763], ["O", 0.1687, 0.087, 0.9473], ["O", 0.1973, 0.272, 0.5644], ["O", 0.3715, 0.0399, 0.6521], ["O", 0.0628, 0.3495, 0.6395], ["O", 0.7634, 0.473, 0.6659], ["Al", 0.1528, 0.5329, 0.8354], ["O", 0.7977, 0.5567, 0.877], ["O", 0.5182, 0.5576, 0.8931], ["O", 0.7711, 0.0546, 0.7355], ["Al", 0.6773, 0.5793, 0.6909], ["O", 0.3314, 0.7034, 0.9011], ["O", 0.1323, 0.0534, 0.6087], ["O", 0.571, 0.667, 0.8279], ["Al", 0.5552, 0.394, 0.5578], ["Hf", 0.9479, 0.6993, 0.868], ["O", 0.5891, 0.4494, 0.6105], ["O", 0.6276, 0.5269, 0.7423], ["Hf", 0.6712, 0.7165, 0.7746], ["O", 0.4225, 0.6693, 0.5908], ["Al", 0.288, 0.0432, 0.9117], ["O", 0.4353, 0.1006, 0.9145], ["Al", 0.7058, 0.9404, 0.5894], ["Al", 0.954, 0.6369, 0.7665], ["Al", 0.3307, 0.7349, 0.7607], ["O", 0.4353, 0.424, 0.6991], ["O", 0.5661, 0.2305, 0.7667], ["O", 0.7441, 0.3396, 0.7414], ["O", 0.9212, 0.6913, 0.6347], ["O", 0.3959, 0.4108, 0.5729], ["Al", 0.4174, 0.6556, 0.8529], ["O", 0.366, 0.8477, 0.7197], ["Al", 0.8177, 0.404, 0.8542], ["Al", 0.9625, 0.2429, 0.6242], ["Al", 0.6202, 0.1413, 0.5268], ["O", 0.5335, 0.0382, 0.5027], ["O", 0.232, 0.0032, 0.8607], ["Al", 0.2853, 0.7486, 0.5809], ["Al", 0.6367, 0.1395, 0.7283], ["O", 0.9583, 0.3775, 0.8822], ["O", 0.3086, 0.9191, 0.9482], ["O", 0.3833, 0.8841, 0.4895], ["O", 0.6949, 0.7549, 0.6032], ["Al", 0.0286, 0.2809, 0.8388], ["O", 0.3329, 0.6373, 0.671], ["O", 0.9593, 0.4968, 0.7423], ["O", 0.9805, 0.2426, 0.954], ["O", 0.0439, 0.1499, 0.8717], ["O", 0.8618, 0.0226, 0.8332], ["Al", 0.7857, 0.7584, 0.943], ["O", 0.3331, 0.2616, 0.8065], ["Al", 0.2206, 0.6113, 0.9229], ["O", 0.1688, 0.7508, 0.6171], ["O", 0.8606, 0.4111, 0.9796], ["O", 0.5542, 0.907, 0.5715], ["Al", 0.32, 0.922, 0.8225], ["Al", 0.1746, 0.3902, 0.6017], ["O", 0.773, 0.8797, 0.9758], ["Al", 0.0693, 0.6405, 0.6273], ["O", 0.6808, 0.4292, 0.8265], ["O", 0.8961, 0.8756, 0.4795], ["Hf", 0.3238, 0.0181, 0.7213], ["O", 0.7507, 0.1961, 0.5032], ["O", 0.5456, 0.1406, 0.8455], ["O", 0.5365, 0.8022, 0.9458], ["O", 0.757, 0.6693, 0.5085], ["O", 0.1057, 0.5933, 0.8866], ["O", 0.8949, 0.327, 0.8105], ["O", 0.8436, 0.8841, 0.5726], ["O", 0.702, 0.8779, 0.7856], ["O", 0.1355, 0.1602, 0.4895], ["Al", 0.5438, 0.7672, 0.6024], ["O", 0.7464, 0.7105, 0.7084], ["Al", 0.4063, 0.8259, 0.9214], ["Al", 0.624, 0.3853, 0.7747], ["Al", 0.0247, 0.1171, 0.9263], ["O", 0.0784, 0.5377, 0.4931], ["O", 0.4388, 0.895, 0.8694], ["Al", 0.8775, 0.7673, 0.6828], ["O", 0.0876, 0.1794, 0.7934], ["O", 0.048, 0.6283, 0.8118], ["O", 0.8109, 0.5544, 0.5744], ["O", 0.937, 0.7081, 0.9404], ["O", 0.4899, 0.6922, 0.744], ["O", 0.8279, 0.6669, 0.799], ["Al", 0.8042, 0.2276, 0.5593], ["Al", 0.4499, 0.7361, 0.6882], ["O", 0.6496, 0.1578, 0.9677], ["O", 0.8394, 0.427, 0.4811], ["O", 0.7125, 0.0979, 0.571], ["O", 0.7962, 0.8081, 0.8875], ["Al", 0.216, 0.6136, 0.7073], ["O", 0.1403, 0.3839, 0.8195], ["Al", 0.0965, 0.6233, 0.5366], ["O", 0.5181, 0.047, 0.7121], ["O", 0.1738, 0.3767, 0.727], ["Al", 0.8815, 0.3411, 0.9294], ["O", 0.2844, 0.3898, 0.6431], ["O", 0.821, 0.3045, 0.6221], ["Al", 0.7826, 0.3209, 0.6831], ["O", 0.9614, 0.2085, 0.5672], ["O", 0.5001, 0.8383, 0.651], ["Al", 0.4565, 0.164, 0.7997], ["O", 0.1437, 0.9683, 0.6978], ["O", 0.228, 0.7098, 0.5277], ["Al", 0.0994, 0.142, 0.5475], ["Al", 0.043, 0.9994, 0.6549], ["Al", 0.4595, 0.5284, 0.7427], ["O", 0.5166, 0.3388, 0.954], ["O", 0.4529, 0.3412, 0.8779], ["Al", 0.6471, 0.5592, 0.8595], ["Al", 0.2861, 0.0265, 0.6042], ["Al", 0.9499, 0.8737, 0.5326], ["O", 0.1822, 0.7381, 0.7387], ["O", 0.5805, 0.4868, 0.5118], ["O", 0.3438, 0.7632, 0.8156], ["O", 0.9332, 0.3085, 0.7045], ["O", 0.8912, 0.0356, 0.9276], ["O", 0.3965, 0.0256, 0.7868], ["O", 0.3493, 0.1034, 0.5585], ["Al", 0.3051, 0.3364, 0.6966], ["O", 0.1591, 0.6371, 0.9751], ["O", 0.6711, 0.0292, 0.8987], ["Al", 0.5299, 0.0129, 0.8781], ["O", 0.9725, 0.7491, 0.7273], ["O", 0.975, 0.9457, 0.7695], ["O", 0.5493, 0.6215, 0.6641], ["Al", 0.8354, 0.7118, 0.5817], ["O", 0.3081, 0.5728, 0.7525], ["Al", 0.8236, 0.9719, 0.7804], ["Al", 0.8097, 0.9673, 0.8832], ["Al", 0.0895, 0.8665, 0.7408], ["Hf", 0.5865, 0.225, 0.9065], ["Al", 0.5263, 0.9881, 0.6596], ["Al", 0.4434, 0.4435, 0.9214], ["Al", 0.4296, 0.9631, 0.5391], ["Al", 0.3841, 0.3931, 0.8305], ["O", 0.1947, 0.9352, 0.7821], ["O", 0.1189, 0.5346, 0.5856], ["O", 0.9838, 0.7254, 0.5503], ["O", 0.313, 0.5299, 0.8441], ["O", 0.7028, 0.1891, 0.6796], ["O", 0.9375, 0.1167, 0.6543], ["Al", 0.3574, 0.2683, 0.5461], ["O", 0.9067, 0.917, 0.671], ["Al", 0.0458, 0.4185, 0.6952]]}, "structure_after_r2scan": {"lattice_angstrom": [[11.336, 0.0, 0.0], [0.0, 11.336, 0.0], [0.0, 0.0, 30.882]], "sites_fractional": [["Ga", 0.022, 0.0192, 0.4643], ["Ga", 0.2294, 0.2488, 0.4553], ["Ga", 0.9686, 0.4888, 0.4525], ["Ga", 0.2677, 0.7623, 0.4709], ["Ga", 0.4722, 0.9719, 0.4495], ["Ga", 0.7698, 0.2828, 0.454], ["Ga", 0.463, 0.4476, 0.4659], ["Ga", 0.7811, 0.7596, 0.4613], ["As", 0.1118, 0.3738, 0.4098], ["As", 0.3633, 0.1223, 0.411], ["As", 0.1307, 0.873, 0.4192], ["As", 0.3699, 0.6146, 0.423], ["As", 0.6101, 0.3691, 0.4124], ["As", 0.883, 0.1299, 0.4153], ["As", 0.6291, 0.8651, 0.4153], ["As", 0.8706, 0.6301, 0.4078], ["Ga", 0.9982, 0.2453, 0.3648], ["Ga", 0.2444, 0.9935, 0.3669], ["Ga", 0.0048, 0.7541, 0.3679], ["Ga", 0.247, 0.5015, 0.3694], ["Ga", 0.4946, 0.2426, 0.3659], ["Ga", 0.75, 0.0007, 0.3697], ["Ga", 0.4985, 0.7413, 0.3704], ["Ga", 0.7424, 0.4983, 0.367], ["As", 0.125, 0.125, 0.3212], ["As", 0.375, 0.375, 0.3212], ["As", 0.125, 0.625, 0.3212], ["As", 0.375, 0.875, 0.3212], ["As", 0.625, 0.125, 0.3212], ["As", 0.875, 0.375, 0.3212], ["As", 0.625, 0.625, 0.3212], ["As", 0.875, 0.875, 0.3212], ["Ga", 0.0, 0.0, 0.2753], ["Ga", 0.25, 0.25, 0.2753], ["Ga", 0.0, 0.5, 0.2753], ["Ga", 0.25, 0.75, 0.2753], ["Ga", 0.5, 0.0, 0.2753], ["Ga", 0.75, 0.25, 0.2753], ["Ga", 0.5, 0.5, 0.2753], ["Ga", 0.75, 0.75, 0.2753], ["As", 0.125, 0.375, 0.2294], ["As", 0.375, 0.125, 0.2294], ["As", 0.125, 0.875, 0.2294], ["As", 0.375, 0.625, 0.2294], ["As", 0.625, 0.375, 0.2294], ["As", 0.875, 0.125, 0.2294], ["As", 0.625, 0.875, 0.2294], ["As", 0.875, 0.625, 0.2294], ["Ga", 0.0, 0.25, 0.1835], ["Ga", 0.25, 0.0, 0.1835], ["Ga", 0.0, 0.75, 0.1835], ["Ga", 0.25, 0.5, 0.1835], ["Ga", 0.5, 0.25, 0.1835], ["Ga", 0.75, 0.0, 0.1835], ["Ga", 0.5, 0.75, 0.1835], ["Ga", 0.75, 0.5, 0.1835], ["As", 0.125, 0.125, 0.1377], ["As", 0.375, 0.375, 0.1377], ["As", 0.125, 0.625, 0.1377], ["As", 0.375, 0.875, 0.1377], ["As", 0.625, 0.125, 0.1377], ["As", 0.875, 0.375, 0.1377], ["As", 0.625, 0.625, 0.1377], ["As", 0.875, 0.875, 0.1377], ["Ga", 0.9962, 0.0011, 0.0892], ["Ga", 0.2534, 0.248, 0.0895], ["Ga", 0.0048, 0.4997, 0.0933], ["Ga", 0.2555, 0.7482, 0.0887], ["Ga", 0.4935, 1.0, 0.0914], ["Ga", 0.7474, 0.2518, 0.0922], ["Ga", 0.4928, 0.5079, 0.0917], ["Ga", 0.748, 0.7562, 0.0934], ["As", 0.1324, 0.3844, 0.0436], ["As", 0.379, 0.1266, 0.0384], ["As", 0.1181, 0.8729, 0.0399], ["As", 0.4017, 0.6467, 0.0416], ["As", 0.6314, 0.3905, 0.0482], ["As", 0.8643, 0.127, 0.0421], ["As", 0.6476, 0.9053, 0.0527], ["As", 0.8898, 0.6356, 0.0494], ["Ga", 0.9623, 0.2959, 0.0094], ["Ga", 0.2389, 0.9999, 0.9948], ["Ga", 0.0245, 0.7157, 0.9931], ["Ga", 0.2601, 0.5261, 0.005], ["Ga", 0.5427, 0.2432, 0.0024], ["Ga", 0.768, 0.0389, 0.9749], ["Ga", 0.6077, 0.787, 0.9922], ["Ga", 0.7595, 0.5239, 0.0047], ["O", 0.7129, 0.3624, 0.5534], ["O", 0.4703, 0.4365, 0.7882], ["O", 0.6684, 0.9799, 0.6438], ["O", 0.2853, 0.1949, 0.7244], ["O", 0.0248, 0.85, 0.855], ["O", 0.345, 0.3296, 0.4883], ["O", 0.744, 0.312, 0.8975], ["O", 0.5097, 0.2457, 0.5417], ["O", 0.0875, 0.5551, 0.6741], ["O", 0.7053, 0.6517, 0.9701], ["O", 0.3128, 0.8938, 0.5752], ["Al", 0.8823, 0.3581, 0.7547], ["Al", 0.1927, 0.2725, 0.772], ["Hf", 0.4152, 0.5049, 0.6298], ["O", 0.0329, 0.9938, 0.5261], ["O", 0.3097, 0.4891, 0.9444], ["Al", 0.7383, 0.5113, 0.5184], ["Al", 0.7377, 0.4395, 0.6061], ["Hf", 0.0559, 0.0089, 0.8229], ["Al", 0.7904, 0.0447, 0.6745], ["O", 0.1644, 0.0876, 0.9459], ["O", 0.186, 0.2697, 0.5621], ["O", 0.3594, 0.0359, 0.651], ["O", 0.0516, 0.345, 0.6372], ["O", 0.7519, 0.4689, 0.664], ["Al", 0.147, 0.5316, 0.8337], ["O", 0.7957, 0.5599, 0.8743], ["O", 0.5163, 0.5568, 0.8913], ["O", 0.7611, 0.0503, 0.7341], ["Al", 0.6641, 0.576, 0.6879], ["O", 0.329, 0.7016, 0.9], ["O", 0.1204, 0.0525, 0.6077], ["O", 0.5621, 0.6656, 0.8254], ["Al", 0.5447, 0.3906, 0.5562], ["Hf", 0.9542, 0.6996, 0.8687], ["O", 0.5776, 0.4449, 0.609], ["O", 0.6143, 0.5214, 0.7387], ["Hf", 0.658, 0.7144, 0.7706], ["O", 0.4081, 0.6672, 0.5892], ["Al", 0.2829, 0.0426, 0.91], ["O", 0.4306, 0.0989, 0.9135], ["Al", 0.6926, 0.9352, 0.5878], ["Al", 0.9424, 0.6296, 0.7645], ["Al", 0.3193, 0.73, 0.7593], ["O", 0.4234, 0.4197, 0.6969], ["O", 0.5576, 0.2285, 0.7648], ["O", 0.7368, 0.3381, 0.7402], ["O", 0.909, 0.6876, 0.6326], ["O", 0.3852, 0.4085, 0.5708], ["Al", 0.4121, 0.6539, 0.8514], ["O", 0.3539, 0.843, 0.7182], ["Al", 0.8135, 0.4055, 0.852], ["Al", 0.9512, 0.2381, 0.6224], ["Al", 0.6091, 0.1377, 0.5256], ["O", 0.5217, 0.0356, 0.5014], ["O", 0.2254, 0.0042, 0.8586], ["Al", 0.2718, 0.7472, 0.5795], ["Al", 0.626, 0.1347, 0.7268], ["O", 0.9546, 0.3791, 0.8803], ["O", 0.3009, 0.9179, 0.9465], ["O", 0.3729, 0.8815, 0.4877], ["O", 0.6819, 0.7513, 0.601], ["Al", 0.0228, 0.2802, 0.8373], ["O", 0.3195, 0.6318, 0.6697], ["O", 0.9561, 0.4898, 0.7406], ["O", 0.9745, 0.2419, 0.9523], ["O", 0.0363, 0.1493, 0.8704], ["O", 0.8582, 0.0201, 0.8319], ["Al", 0.7941, 0.7555, 0.9398], ["O", 0.3258, 0.26, 0.8051], ["Al", 0.2213, 0.6077, 0.9227], ["O", 0.1554, 0.7481, 0.6156], ["O", 0.859, 0.4132, 0.9779], ["O", 0.5409, 0.9032, 0.5701], ["Al", 0.3137, 0.9204, 0.8212], ["Al", 0.1627, 0.3868, 0.5995], ["O", 0.754, 0.8773, 0.9706], ["Al", 0.0568, 0.6372, 0.6257], ["O", 0.6753, 0.4293, 0.8248], ["O", 0.89, 0.8737, 0.4775], ["Hf", 0.3106, 0.0125, 0.7213], ["O", 0.7402, 0.1914, 0.5017], ["O", 0.5374, 0.1398, 0.8437], ["O", 0.533, 0.8103, 0.9427], ["O", 0.7491, 0.6667, 0.5077], ["O", 0.107, 0.593, 0.8855], ["O", 0.8888, 0.324, 0.809], ["O", 0.8293, 0.8793, 0.5697], ["O", 0.6976, 0.873, 0.7846], ["O", 0.1258, 0.1557, 0.4877], ["Al", 0.5309, 0.763, 0.601], ["O", 0.7304, 0.7099, 0.7042], ["Al", 0.4, 0.8256, 0.9203], ["Al", 0.6165, 0.3842, 0.7731], ["Al", 0.0202, 0.1163, 0.9252], ["O", 0.0708, 0.5302, 0.4926], ["O", 0.429, 0.8963, 0.8678], ["Al", 0.8648, 0.7631, 0.6806], ["O", 0.0803, 0.1788, 0.7917], ["O", 0.034, 0.6227, 0.8113], ["O", 0.7989, 0.5501, 0.573], ["O", 0.9454, 0.7137, 0.9396], ["O", 0.4768, 0.6863, 0.7415], ["O", 0.8073, 0.648, 0.7909], ["Al", 0.7925, 0.2231, 0.558], ["Al", 0.4359, 0.7315, 0.686], ["O", 0.647, 0.1547, 0.9664], ["O", 0.8299, 0.4243, 0.4797], ["O", 0.7007, 0.0935, 0.5699], ["O", 0.8017, 0.8083, 0.8854], ["Al", 0.2034, 0.6074, 0.7064], ["O", 0.1346, 0.3829, 0.8176], ["Al", 0.086, 0.6199, 0.5351], ["O", 0.5074, 0.0425, 0.711], ["O", 0.1652, 0.3723, 0.7243], ["Al", 0.8779, 0.3426, 0.9276], ["O", 0.273, 0.3838, 0.6408], ["O", 0.8099, 0.3, 0.6203], ["Al", 0.7723, 0.3173, 0.6819], ["O", 0.9498, 0.2047, 0.5653], ["O", 0.4867, 0.8348, 0.6494], ["Al", 0.4485, 0.1622, 0.798], ["O", 0.1303, 0.9622, 0.6958], ["O", 0.2165, 0.7074, 0.5262], ["Al", 0.0882, 0.1392, 0.5458], ["Al", 0.0302, 0.9957, 0.6532], ["Al", 0.4476, 0.5226, 0.7409], ["O", 0.5186, 0.3376, 0.9524], ["O", 0.4482, 0.3403, 0.8769], ["Al", 0.6439, 0.5613, 0.857], ["Al", 0.2742, 0.0243, 0.6032], ["Al", 0.9398, 0.87, 0.5312], ["O", 0.1698, 0.7326, 0.7379], ["O", 0.5711, 0.4849, 0.5105], ["O", 0.3353, 0.7616, 0.814], ["O", 0.9235, 0.3041, 0.7023], ["O", 0.8878, 0.031, 0.9277], ["O", 0.3898, 0.0231, 0.7855], ["O", 0.3381, 0.1015, 0.5574], ["Al", 0.2953, 0.33, 0.6941], ["O", 0.1605, 0.6365, 0.9747], ["O", 0.6662, 0.03, 0.8955], ["Al", 0.5235, 0.0121, 0.8767], ["O", 0.9592, 0.7441, 0.7256], ["O", 0.9676, 0.9417, 0.7682], ["O", 0.5361, 0.6186, 0.6611], ["Al", 0.8218, 0.7078, 0.5789], ["O", 0.2961, 0.5674, 0.7515], ["Al", 0.8165, 0.9693, 0.7791], ["Al", 0.8051, 0.9681, 0.8822], ["Al", 0.078, 0.8613, 0.7387], ["Hf", 0.5838, 0.2235, 0.9046], ["Al", 0.5132, 0.984, 0.6585], ["Al", 0.4441, 0.4431, 0.9204], ["Al", 0.4174, 0.9608, 0.5378], ["Al", 0.3774, 0.391, 0.8296], ["O", 0.1885, 0.9352, 0.779], ["O", 0.1079, 0.5316, 0.5841], ["O", 0.9722, 0.7212, 0.5481], ["O", 0.3073, 0.5285, 0.8427], ["O", 0.6921, 0.1856, 0.6784], ["O", 0.9247, 0.1123, 0.6524], ["Al", 0.3467, 0.2653, 0.5446], ["O", 0.8941, 0.9128, 0.669], ["Al", 0.0364, 0.4134, 0.6929]]}, "definitions": "The barrier for holes is the channel's valence edge less the insulator's, and that for electrons is the insulator's conduction edge less the channel's. By our own rule, the glass's valence edge passes over one filled level for every 20 anions, which in oxides usually puts it 0.2 to 0.7 eV under the highest, and with nitrogen can put it further. Its conduction edge passes over up to as many empty levels that are spread over fewer than ten atoms.", "run_times": ["r²SCAN and HSE06 on the channel's crystal in our DFT code (8 atoms): 46 s on 16 vCPUs (Intel Xeon).", "melt, quench and vibrations of the glass with PET-MAD, 6 runs (120 atoms): 1,011 to 3,952 s each on 4 vCPUs (AMD EPYC, Intel Xeon).", "r²SCAN relaxation of the glass in our DFT code, 6 runs (120 atoms): 106 to 282 s each on 16 vCPUs (AMD EPYC, Intel Xeon).", "levels of the glass in our DFT code, once with HSE06 and twice with dielectric-dependent PBE0, 6 runs (120 atoms): 231 to 403 s each on 16 vCPUs (AMD EPYC, Intel Xeon).", "melt and quench of the insulator on the channel with PET-MAD, 10 runs (253 atoms): 1,034 to 4,592 s each on 16 vCPUs (AMD EPYC).", "r²SCAN relaxation of the stack in our DFT code, 10 runs (253 atoms): 225 to 399 s each on 16 vCPUs (AMD EPYC, Intel Xeon)."]}